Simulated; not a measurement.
{"formula": "Ca6MgAu2", "space_group": "Immm", "property": "electric field gradients and quadrupole couplings", "method": {"name": "r²SCAN", "program": "dft", "known_error": "These runs use's own PAW data, which differ from the ground state's."}, "notes": ["The gradients are for atoms at rest. Vzz is the tensor's principal value of largest size. A coupling is the size of eQVzz/h, for the isotope's tabulated quadrupole moment Q (Stone, IAEA, INDC(NDS)-0833, 2021). A site's number counts its element's sites in the structure's order.", "Spin–orbit coupling is left out, which can move the gradients at and beside Au. In our tests it moved some heavy elements' by next to nothing, and Bi's in Bi₂Se₃ by over half."], "caution": "Some of these results are doubtful; see the notes after them.", "values": {"sites": {"Ca1": {"Vzz_1e21_V_per_m2": 1.71, "asymmetry": 0.95, "isotope": "43Ca", "quadrupole_coupling_size_MHz": 1.69, "highest_NQR_line_MHz": 0.326}, "Ca2": {"Vzz_1e21_V_per_m2": -1.38, "asymmetry": 0.02, "isotope": "43Ca", "quadrupole_coupling_size_MHz": 1.36, "highest_NQR_line_MHz": 0.291}, "Ca3": {"Vzz_1e21_V_per_m2": -2.42, "asymmetry": 0.34, "isotope": "43Ca", "quadrupole_coupling_size_MHz": 2.38, "highest_NQR_line_MHz": 0.505}, "Mg1": {"Vzz_1e21_V_per_m2": -1.32, "asymmetry": 0.14, "isotope": "25Mg", "quadrupole_coupling_size_MHz": 6.35, "highest_NQR_line_MHz": 1.9}, "Mg2": {"Vzz_1e21_V_per_m2": 0.28, "asymmetry": 0.23, "isotope": "25Mg", "quadrupole_coupling_size_MHz": 1.34, "highest_NQR_line_MHz": 0.398}, "Au1": {"Vzz_1e21_V_per_m2": 11.0, "asymmetry": 0.65, "Vzz_axis": "along c", "isotope": "197Au", "quadrupole_coupling_size_MHz": 145, "highest_NQR_line_MHz": 77.7}, "Au2": {"Vzz_1e21_V_per_m2": 8.31, "asymmetry": 0.29, "Vzz_axis": "along a", "isotope": "197Au", "quadrupole_coupling_size_MHz": 110, "highest_NQR_line_MHz": 55.7}}}, "structure": {"cell": {"a": 9.874, "b": 10.077, "c": 11.489}, "sites": [["Ca", "8l", 0, 0.1975, 0.2457], ["Ca", "8m", 0.3184, 0, 0.3429], ["Ca", "8n", 0.2963, 0.1794, 0], ["Mg", "2a", 0, 0, 0], ["Mg", "2c", 0.5, 0.5, 0], ["Au", "4g", 0, 0.2954, 0], ["Au", "4j", 0.5, 0, 0.1348]], "relaxed_in": "r²SCAN", "starting_structure": "a calculated one from the Alexandria database"}, "ground_state": {"method": "r²SCAN", "program": "dft", "energy_above_hull_meV_per_atom": 22, "magnetic_order": "none"}, "notes_on_the_results": {"notes": ["At Au2, a coarser mesh of k-points changes the gradient by 7%.", "By Löwdin's projections in the DFT code, Au1's d orbitals hold 9.70 electrons, and dxy + dx²−y² − (dxz + dyz)/2 − dz² is +0.02, with z along the axis of Vzz; Au2's d orbitals hold 9.69 electrons, and dxy + dx²−y² − (dxz + dyz)/2 − dz² is −0.01, with z along the axis of Vzz. These counts move charge from anions to cations, so they compare only between sites with like neighbours, and to about 0.03 electron. A positive imbalance makes Vzz more positive, but uneven p orbitals, which aren't counted, often outweigh it.", "The gradient at Au1 and Au2 is less sure than the known error says. Those of linear gold(I) were 11 to 38% too small, and those of square-planar gold(III) up to 1.9 mm/s off, most of all where the measured one is near zero.", "At Ca1, Ca2, Ca3, Mg1 and Mg2, a coarser mesh of k-points may change the gradient by up to a quarter, or by 0.04 × 10²¹ V/m² where it is small.", "Where the asymmetry is near 1, Vzz's sign and axis say little."]}, "run_times": {"this_property": ["r²SCAN single point with electric field gradients (18 atoms, 7×7×7 k-mesh): 4.0 min on 4 vCPUs (Intel Xeon).", "r²SCAN single point with electric field gradients on a coarser k-mesh as a check (18 atoms, 192 k-points): 3.0 min on 4 vCPUs (Intel Xeon).", "r²SCAN single point (18 atoms, 192 k-points): 33 s on 16 vCPUs (Intel Xeon).", "Together these used 37 vCPU-minutes."]}}